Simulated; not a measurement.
{"formula": "SiO2", "space_group": "C222_1", "property": "second-order optical susceptibility", "method": {"name": "r²SCAN perturbation theory to third order, for the electrons at low frequency with the ions held", "program": "The DFT code, with our own scripts for the figures over directions", "known_error": "In our tests on 17 crystals with gaps over 1.5 eV in r²SCAN, a main entry was typically 15% from the one measured with infrared light and at worst 3 times it, in NaNO₂, and small entries were far rougher."}, "notes": ["The response has local fields but no excitons, and keeps r²SCAN's own gap, which is about 6.3 eV on its k-mesh, though a mesh can miss the band edges.", "d is half of χ⁽²⁾, in Voigt's notation with x, y and z along a, b and c. Symmetry, and Kleinman's at low frequency, gives the entries that aren't listed, and all change sign in the inverted crystal.", "A powder's d is Kurtz and Perry's root mean square over orientations, which ignores phase matching. The largest d is a size, without its sign.", "Miller's ratio is the powder's d over the cube of the mean linear susceptibility.", "The remaining notes are on the crystal's structure and ground state.", "The gap in r²SCAN is typically 20 to 30% too narrow, by our tests."], "caution": "The crystal's structure or ground state is in some doubt; see the notes after the results.", "values": {"powder_d_pm_per_V": 0.14, "largest_d_with_pump_and_harmonic_polarised_alike_pm_per_V": 0.2, "light_polarised_for_that_d": "at θ = 55° from z and φ = 45° from x", "d_pm_per_V": {"d14": 0.17}, "refractive_indices_for_light_polarised": {"along a": 1.467, "along b": 1.467, "along c": 1.469}, "miller_ratio_pm_per_V": 0.094}, "measured": ["Measured on SiO2 (phase not stated): refractive index 1.542 (single crystal, at 633 nm, in the basal plane).", "Measured on SiO2 (phase not stated): refractive index 1.559 (single crystal, at 488 nm, along c).", "Measured on SiO2 (quartz, P3121): refractive index 1.553 (single crystal, at 450 nm, in the basal plane).", "Measured on SiO2 (α-quartz, P3121): refractive index 1.544 (along c, electronic long-wavelength limit, extrapolated from dispersion).", "Measured on SiO2 (phase not stated): refractive index 1.544 (single crystal, at 589.3 nm, in the basal plane, 300 K).", "Measured on SiO2 (α-cristobalite): refractive index 1.484 (at 589 nm, along c, pure synthetic)."], "structure": {"cell": {"a": 4.932, "b": 8.827, "c": 8.202}, "sites": [["Si", "8c", 0.0914, 0.1639, 0.0628], ["O", "4a", 0.1912, 0, 0], ["O", "4b", 0, 0.1544, 0.25], ["O", "8c", 0.1593, 0.2187, 0.549]], "relaxed_in": "r²SCAN", "starting_structure": "a calculated one from the Materials Project"}, "ground_state": {"method": "r²SCAN", "program": "dft", "energy_above_hull_meV_per_atom": 9, "magnetic_order": "none"}, "notes_on_the_results": {"notes": ["The remaining notes are on the crystal's structure and ground state.", "The crystal's relaxation moved far from the starting structure.", "The crystal lies 9 meV per atom above another structure of this formula, a measured one (COD 9005017) in space group P3_221."]}, "run_times": {"this_property": ["r²SCAN DFPT Raman tensors and χ⁽²⁾ with their ground state (12 atoms, 32 k-points, 75-point k-mesh for the density and further k-points of its own for the field's response): 19 s on 16 vCPUs (AMD EPYC)."]}}